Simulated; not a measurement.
{"formula": "C24H12Br2F8N6O2", "space_group": "P-1", "property": "relaxed structure and formation energy", "method": {"name": "r²SCAN+rVV10", "program": "dft", "known_error": "On molecular and organic crystals with hydrogen in our tests, none with a Hubbard U, it put 14 formation energies 0.1 eV per atom below their measured enthalpies, and made volumes 5% too small, on average. Its competing phases and elements may have used any of our builds. Put on one zero, their energies agreed within 0.13 meV per atom in nine of ten, but about one magnetic run in fifty ended in another state."}, "notes": ["The hull is built from a list of measured and predicted phases of these elements, in the same method. Most of those were relaxed by a learned potential and then loosely by DFT, which in a few left the potential's cell as it was.", "The formation energy leaves out zero-point energy, which matters with so much hydrogen.", "The cohesive energy is relative to free atoms, and not to free molecules.", "An organic compound can lie far above the hull and still keep, since its bonds change only over high barriers.", "The groups are judged by their atoms' distances, and leave out bonds to metals.", "A label such as C1 counts that element's sites, in the structure's order.", "The formation energy is relative to graphite, H₂ molecules, O₂ molecules, N₂ molecules, solid Br₂ and F₂ molecules.", "Our list of phases has no other structure of this formula, so none was compared.", "In a crystal of molecules, the gap in r²SCAN+rVV10 was typically 35 to 45% narrower than by G₀W₀ in our tests."], "values": {"formation_energy_eV_per_atom": -0.244, "energy_above_hull_meV_per_atom": 413, "cohesive_energy_eV_per_atom": 5.01, "band_gap_eV": 2.06, "gap_is_direct": true, "least_direct_gap_eV": 2.06, "density_g_per_cm3": 2.02, "volume_Å3_per_atom": 11.08, "magnetic_order": "none", "covalent_groups_of_non_metals_per_formula_unit": {"C10H8N4": 1, "C7H2BrF4NO": 2}, "dimensions_of_bonding": 0, "is_polar": false, "nearest_neighbours_Å": {"H–O": 1.02, "C–H": 1.08, "N–N": 1.26, "C–N": 1.28, "C–F": 1.33, "C–C": 1.38, "C–Br": 1.87}, "neighbours": {"C1 and C2": "1 H at 1.08 Å and 2 C at 1.38 to 1.40 Å (C–C–C 118 to 119°)", "C3": "2 C at 1.39 and 1.40 Å and 1 N at 1.41 Å", "C4, C5, C11 and C12": "1 F at 1.33 to 1.34 Å and 2 C at 1.38 to 1.40 Å", "C6, C7 and C10": "1 H at 1.08 to 1.09 Å, 1 N at 1.28 to 1.34 Å and 1 C at 1.39 to 1.45 Å (N–C–C 121 to 123°)", "C8": "2 C at 1.39 Å (118° apart) and 1 Br at 1.87 Å", "C9": "3 C (2 at 1.40 and 1 at 1.45 Å)", "H1, H2, H3, H4 and H5": "1 C at 1.08 to 1.09 Å", "H6": "1 O at 1.02 Å, facing 1 N at 1.64 Å (O–H···N 171°)", "O": "1 H at 1.02 Å and 1 N at 1.37 Å", "N1": "1 N at 1.26 Å and 1 C at 1.41 Å (N–N–C 114°)", "N2": "2 C at 1.33 and 1.34 Å (119° apart)", "N3": "1 C at 1.28 Å and 1 O at 1.37 Å (C–N–O 112°)", "Br": "1 C at 1.87 Å", "F1, F2, F3 and F4": "1 C at 1.33 to 1.34 Å"}, "lowest_mixture_of_other_formulas": [{"formula": "C", "share_of_atoms": 0.414}, {"formula": "NH4(HF)3F", "space_group": "R3c", "share_of_atoms": 0.296, "formation_energy_eV_per_atom": -1.365, "structure_is_from": "the Materials Project"}, {"formula": "NH4Br3", "space_group": "Pnma", "share_of_atoms": 0.099, "formation_energy_eV_per_atom": -0.467, "structure_is_by_analogy": true}, {"formula": "N2", "space_group": "P4_2/mnm", "share_of_atoms": 0.074, "formation_energy_eV_per_atom": -0.047, "structure_is_from": "the Materials Project"}, {"formula": "CF4", "space_group": "C2/c", "share_of_atoms": 0.062, "formation_energy_eV_per_atom": -2.036, "structure_is_from": "the Materials Project"}, {"formula": "CO2", "space_group": "Pa-3", "share_of_atoms": 0.056, "formation_energy_eV_per_atom": -1.384, "structure_is_from": "the Materials Project"}], "energy_above_that_mixture_meV_per_atom": 413}, "structure": {"cell": {"a": 8.203, "b": 8.2, "c": 9.772, "alpha": 104.92, "beta": 102.56, "gamma": 101.01}, "sites": [["C", "2i", 0.0118, 0.2703, 0.2056], ["C", "2i", 0.0718, 0.4018, 0.3398], ["C", "2i", 0.0907, 0.1325, 0.1852], ["C", "2i", 0.1876, 0.1781, 0.7614], ["C", "2i", 0.197, 0.3116, 0.8852], ["C", "2i", 0.2091, 0.3936, 0.4479], ["C", "2i", 0.2237, 0.1319, 0.3013], ["C", "2i", 0.3127, 0.0854, 0.7633], ["C", "2i", 0.3302, 0.3622, 0.0165], ["C", "2i", 0.3324, 0.5068, 0.1393], ["C", "2i", 0.4475, 0.135, 0.8917], ["C", "2i", 0.456, 0.2687, 0.0149], ["H", "2i", 0.0159, 0.512, 0.3608], ["H", "2i", 0.094, 0.7287, 0.8823], ["H", "2i", 0.231, 0.5746, 0.1242], ["H", "2i", 0.2633, 0.496, 0.5535], ["H", "2i", 0.284, 0.0243, 0.2889], ["H", "2i", 0.4605, 0.2766, 0.5526], ["O", "2i", 0.4317, 0.6964, 0.3621], ["N", "2i", 0.0471, 0.9898, 0.0556], ["N", "2i", 0.2834, 0.2611, 0.4288], ["N", "2i", 0.4515, 0.5558, 0.2622], ["Br", "2i", 0.3065, 0.9067, 0.5976], ["F", "2i", 0.0561, 0.1397, 0.6412], ["F", "2i", 0.0716, 0.3954, 0.8771], ["F", "2i", 0.4071, 0.6917, 0.8684], ["F", "2i", 0.4238, 0.943, 0.102]], "relaxed_in": "r²SCAN+rVV10", "before_relaxation": {"source": "a measured one from the Crystallography Open Database", "space_group": "P-1", "cell": {"a": 8.35, "b": 8.365, "c": 9.9, "alpha": 105.77, "beta": 103.15, "gamma": 99.73}, "sites": [["C", "2i", 0.0128, 0.2682, 0.2061], ["C", "2i", 0.0736, 0.398, 0.3391], ["C", "2i", 0.091, 0.1324, 0.1853], ["C", "2i", 0.1881, 0.1793, 0.7638], ["C", "2i", 0.1978, 0.3113, 0.8865], ["C", "2i", 0.2095, 0.3907, 0.4456], ["C", "2i", 0.2229, 0.132, 0.2991], ["C", "2i", 0.3125, 0.0873, 0.7651], ["C", "2i", 0.3304, 0.3628, 0.0166], ["C", "2i", 0.3322, 0.5077, 0.1398], ["C", "2i", 0.4458, 0.1376, 0.892], ["C", "2i", 0.4547, 0.2704, 0.0141], ["H", "2i", 0.0225, 0.4918, 0.3575], ["H", "2i", 0.0795, 0.7287, 0.8689], ["H", "2i", 0.2436, 0.5654, 0.1306], ["H", "2i", 0.2517, 0.4823, 0.5358], ["H", "2i", 0.272, 0.0365, 0.2857], ["H", "2i", 0.492, 0.288, 0.579], ["O", "2i", 0.4293, 0.698, 0.3595], ["N", "2i", 0.0465, 0.9891, 0.0547], ["N", "2i", 0.2842, 0.2591, 0.4264], ["N", "2i", 0.452, 0.5573, 0.2597], ["Br", "2i", 0.3052, 0.9099, 0.6], ["F", "2i", 0.0576, 0.14, 0.6441], ["F", "2i", 0.073, 0.3951, 0.8792], ["F", "2i", 0.4097, 0.6899, 0.8696], ["F", "2i", 0.4273, 0.9416, 0.1023]]}}, "measured": ["Measured at 120 K: a = 8.350 Å, b = 8.365 Å, c = 9.900 Å, α = 105.77°, β = 103.15° and γ = 99.73° (CrystEngComm, 2013; COD 7209545). The relaxed volume is 4.7% smaller. In the measured cell, the relaxed fractional coordinates put every atom but H within 0.04 Å of its measured place, and every H within 0.31 Å. A measured place of H is often rough, above all where it was found with X-rays, which hardly see H and put it too near the atom that it is bonded to."], "notes_on_the_results": {"notes": ["DFT reaches this structure both by itself and after a learned potential has taken the relaxation's first steps. No distortion of lower symmetry was looked for, except any that an order of spins or orbitals brings, so the crystal may be unstable against one.", "The strongest bonds, judged by their lengths, form separate C₁₀H₈N₄ and C₇H₂ONBrF₄ groups, and the shortest contact between those is H–N at 1.64 Å. Between atoms other than H it is O–N at 2.65 Å.", "No moments survive from a start with parallel spins.", "The band gap is direct, at a point near k = (0.36, 0.32, 0.11). The conduction bands are as low at the zone-boundary point k = (0.5, −0.5, 0), to within 0.01 eV. Here k is in the reciprocal axes of the conventional cell."]}, "run_times": {"relaxation_and_ground_state": ["The learned potential PET-MAD, first guess at the structure, which DFT may not use (54 atoms): 41 s on 4 vCPUs (AMD EPYC).", "r²SCAN+rVV10 single point, 2 runs (54 atoms, 18 k-points, spin-polarised): 11 to 12 s each on 16 vCPUs (AMD EPYC).", "r²SCAN+rVV10 relaxation, 4 runs (54 atoms): from 6 s (18 k-points, 2 steps) to 30 s (18 k-points, 15 steps) on 16 vCPUs (AMD EPYC), summing to 84 s.", "r²SCAN+rVV10 single point with band energies, 3 runs (54 atoms, 18 k-points): from 9 s (bands at 15 k-points) to 46 s (bands at 98 k-points) on 16 vCPUs, summing to 68 s.", "Together these used 49 vCPU-minutes."]}}